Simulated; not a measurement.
{"formula": "Hf2ZrGeO8", "space_group": "I-42m", "property": "effective masses", "method": {"name": "r²SCAN without spin–orbit coupling or phonons, as the bare bands' conductivity masses, averaged over each edge's carriers at 300 K", "program": "The DFT code and BoltzTraP2 26.3.1"}, "notes": ["A carrier's mass is the harmonic mean over directions.", "The distance to the next band is the least at one k-point, among the states within 0.1 eV of the edge.", "Coordinates of k are in the reciprocal axes of the conventional cell.", "The remaining notes are on the crystal's structure and ground state.", "The gap in r²SCAN is typically 20 to 30% too narrow, by our tests."], "caution": "Some of these results are doubtful; see the notes after them.", "values": {"electron_mass_mₑ": 5.4, "electron_masses_by_direction_mₑ": {"in the ab plane": 4.2, "along c": 12}, "electron_density_of_states_mass_mₑ": 9.8, "effective_density_of_conduction_states_at_300_K_per_cm3": 7.7e+20, "conduction_bottom_at": "near k = (0.5, 0, 0)", "distance_to_the_next_conduction_band_eV": 0.25, "hole_mass_mₑ": 2.7, "hole_masses_by_direction_mₑ": {"in the ab plane": 2.7, "along c": 2.7}, "hole_density_of_states_mass_mₑ": 4.1, "effective_density_of_valence_states_at_300_K_per_cm3": 2.1e+20, "valence_top_at": "zone-boundary point k = (0, 0, 1)", "distance_to_the_next_valence_band_eV": 0.0}, "structure": {"cell": {"a": 4.993, "c": 10.47}, "sites": [["Hf", "4d", 0, 0.5, 0.25], ["Zr", "2a", 0, 0, 0], ["Ge", "2b", 0, 0, 0.5], ["O", "8i", 0.1974, 0.1974, 0.1604], ["O", "8i", 0.2137, 0.2137, 0.4108]], "relaxed_in": "r²SCAN", "starting_structure": "a calculated one, made by putting other elements into a structure from the Materials Project or the Crystallography Open Database and relaxing it with the learned potential PET-OMat"}, "ground_state": {"method": "r²SCAN", "program": "dft", "energy_above_hull_meV_per_atom": 11, "magnetic_order": "none"}, "notes_on_the_results": {"notes": ["Two bands meet at the valence top."], "on_the_method": {"known_error": "We have no test on bands as narrow as its electrons', whose masses depend strongly on the functional, and whose real carriers often hop as small polarons, while in our tests the holes' masses of nine semiconductors were 13% off HSE06's."}}, "run_times": {"this_property": ["r²SCAN single point with band energies, 2 runs (12 atoms, 75 k-points): 16 s (bands at 48 k-points) and 22 s (bands at 129 k-points) on 4 vCPUs (AMD EPYC).", "r²SCAN single point with band energies, 3 runs (12 atoms, 75 k-points): from 14 s (bands at 320 k-points) to 21 s (bands at 252 k-points) on 16 vCPUs (AMD EPYC), summing to 49 s.", "BoltzTraP2, band interpolation and Boltzmann transport (12 atoms, 7 bands, 397 irreducible k-points): 7 s on 4 vCPUs (AMD EPYC).", "Together these used 16 vCPU-minutes."]}}